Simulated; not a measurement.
{"formula": "ZrTa2Ga4", "space_group": "I4/mmm", "property": "relaxed structure and formation energy", "method": {"name": "r²SCAN", "program": "dft", "known_error": "On alloys and other crystals with few anions or none in our tests, it missed measured formation enthalpies by 0.05 eV per atom and volumes by 1.5% on average. Its competing phases and elements may have used any of our builds. Put on one zero, their energies agreed within 0.13 meV per atom in nine of ten, but about one magnetic run in fifty ended in another state."}, "notes": ["A learned potential took the relaxation's first steps, and DFT finished it. No distortion of lower symmetry was looked for, except any that an order of spins or orbitals brings, so the crystal may be unstable against one.", "The values with spin–orbit coupling rest on a further run, with no atom moved. All the others leave it out.", "The hull is built from a list of measured and predicted phases of these elements, in the same method. Most of those were relaxed by a learned potential and then loosely by DFT, which in a few left the potential's cell as it was.", "In our tests the cohesive energies of 22 transition metals missed by 0.4 eV per atom on average, and a compound carries its elements' errors in proportion.", "The states at the Fermi level are averaged over about 0.1 eV.", "The formation energy is relative to ω-Zr (lower in r²SCAN than its usual form), bcc Ta and α-Ga.", "Our list of phases has no other structure of this formula, so none was compared."], "values": {"formation_energy_eV_per_atom": -0.424, "energy_above_hull_meV_per_atom": 39, "cohesive_energy_eV_per_atom": 5.13, "band_gap_eV": 0.0, "states_at_fermi_level_per_eV_per_atom": 0.21, "unenhanced_sommerfeld_coefficient_mJ_per_K2_per_mol_of_atoms": 0.48, "density_g_per_cm3": 10.26, "volume_Å3_per_atom": 16.93, "magnetic_order": "none", "formation_energy_with_spin_orbit_eV_per_atom": -0.428, "band_gap_with_spin_orbit_eV": 0.0, "states_at_fermi_level_with_spin_orbit_per_eV_per_atom": 0.19, "dimensions_of_bonding": 3, "is_polar": false, "nearest_neighbours_Å": {"Ga–Ga": 2.57, "Ta–Ta": 2.74, "Zr–Ga": 2.83}, "neighbours": {"Zr": "12 Ga (4 at 2.83 and 8 at 3.29 Å) and 8 Ta at 3.56 Å", "Ta": "2 Ta at 2.74 Å, 8 Ga at 2.74 Å and 4 Zr at 3.56 Å", "Ga": "4 Ga (2 at 2.57 and 2 at 2.92 Å), 4 Ta at 2.74 Å and 3 Zr (1 at 2.83 and 2 at 3.29 Å)"}, "lowest_mixture_of_other_formulas": [{"formula": "Ta3Ga2", "space_group": "P4/mbm", "share_of_atoms": 0.476, "formation_energy_eV_per_atom": -0.364, "structure_is_from": "the Materials Project"}, {"formula": "ZrGa3", "space_group": "I4/mmm", "share_of_atoms": 0.381, "formation_energy_eV_per_atom": -0.521, "structure_is_from": "the Materials Project"}, {"formula": "ZrGa2", "space_group": "Imma", "share_of_atoms": 0.143, "formation_energy_eV_per_atom": -0.642, "structure_is_from": "our own calculations"}], "energy_above_that_mixture_meV_per_atom": 39}, "structure": {"cell": {"a": 6.571, "c": 5.488}, "sites": [["Zr", "2a", 0, 0, 0], ["Ta", "4d", 0, 0.5, 0.25], ["Ga", "8h", 0.3041, 0.3041, 0]], "relaxed_in": "r²SCAN", "before_relaxation": {"source": "a guess, made by putting other elements into another crystal's structure, and relaxing or resizing it with learned potentials", "space_group": "I4/mmm", "cell": {"a": 6.558, "c": 5.52}, "sites": [["Zr", "2a", 0, 0, 0], ["Ta", "4d", 0, 0.5, 0.25], ["Ga", "8h", 0.3058, 0.3058, 0]]}}, "notes_on_the_results": {"notes": ["The ZrGa₂ in the mixture lies 26 meV per atom below a measured form, which is in space group Cmmm (COD 1522709).", "The relaxed crystal is itself among the listed phases, one built by analogy with a form of ZrV₂Ga₄.", "No lower state came from starting with parallel or opposed spins.", "It has no gap, as the valence and conduction bands overlap, by at least 0.57 eV.", "With spin–orbit coupling it has no gap, as the valence and conduction bands overlap by at least 0.42 eV. Without it there is none, as they overlap by at least 0.57 eV. The two overlaps come from different k-points, so a change in them needn't all be the coupling's."]}, "run_times": {"relaxation_and_ground_state": ["The learned potential PET-MAD, first guess at the structure, which DFT may not use (7 atoms): 13 s on 4 vCPUs (AMD EPYC).", "r²SCAN single point, 8 runs: from 7 s (7 atoms, 256 k-points, light settings) to 28 s (14 atoms, 128 k-points, spin-polarised, light settings) on 4 vCPUs (AMD EPYC), summing to 1.9 min.", "r²SCAN single point (14 atoms, 128 k-points, spin-polarised, light settings): 12 s on 16 vCPUs (AMD EPYC).", "r²SCAN relaxation (7 atoms, 7×7×7 k-mesh, 5 steps): 13 s on 4 vCPUs (AMD EPYC).", "r²SCAN relaxation (7 atoms, 9×9×9 k-mesh, 4 steps): 8 s on 16 vCPUs (AMD EPYC).", "r²SCAN single point with band energies, 3 runs (7 atoms, 360 k-points): from 10 s (bands at 29 k-points) to 18 s (bands at 163 k-points) on 4 vCPUs (AMD EPYC), summing to 38 s.", "r²SCAN single point with band energies (7 atoms, 360 k-points, bands at 572 k-points): 14 s on 16 vCPUs (AMD EPYC).", "r²SCAN single point with density of states (7 atoms, 192 k-points, 1,536-point k-mesh for the density of states): 17 s on 4 vCPUs (AMD EPYC).", "r²SCAN+SOC single point with density of states (7 atoms, 192 k-points, 1,536-point k-mesh for the density of states): 13 s on 16 vCPUs (AMD EPYC).", "r²SCAN+SOC single point with band energies (7 atoms, 192 k-points, bands at 11 k-points): 15 s on 4 vCPUs (AMD EPYC).", "Together these used 26 vCPU-minutes."]}}